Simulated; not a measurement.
{"film": "amorphous In–Ga oxide (In:Ga = 1:5)", "defect": "one added H", "method": "Plane-wave PAW DFT in VASP 6.6.1, with the potentials In_d, Ga_d_GW, Zn, O and H, at 450 eV, in a periodic amorphous cell of about 72 metal atoms, made self-consistent at the one k-point (¼, ¼, ¼). Each run begins with a rough one in PBEsol, which in a charged cell gives a BRMIX warning, as it starts from neutral atoms. Every run is a single point at a structure that r²SCAN relaxed in our DFT code, in a cell that a learned potential had quenched. A defect's structure is a minimum from a search about one site. It needn't be the lowest there, nor its charge the stable one. The cell has one defect for about 100 O, and a uniform background cancels any charge. Its O are matched to the perfect film's by the least movement, which also names any vacant site, and a distance from the defect is from the nearest of that site and its H. r²SCAN and LAK are meta-GGAs, and HSE06 is a screened hybrid. A shift is a core electron's binding energy, as XPS sees it, less its element's mean in the perfect cell. An initial-state shift has no hole, and is that of the depth of r²SCAN's 1s level, for the metals too. A shift with the hole comes from the cost in total energy of taking an electron from one atom's O 1s, In 3d, Ga 2p or Zn 2p shell and out of the cell, while the valence electrons relax, without spin, and the atoms and the other core electrons are held. That cost less the 1s level's depth is set against its mean over eight O, or two atoms of that metal, drawn at random from the perfect cell, and the difference is added to the initial-state shift. A defect's cell is aligned with the perfect one on the levels of the half of the atoms that lie furthest from the defect. The atoms described are any hydroxyl's O, the nearest metal to any H on metal and, where electrons are trapped, the nearby metal or pair of metals whose spheres gain most s electrons in r²SCAN. Beside an H, those must also match the metals that hold the electrons in our DFT code. If that leaves no O or no metal, the most changed one is added, which is that within 4 Å whose 1s level the defect moves most, up or down. In, Ga and Zn count as bonded to O within 2.65, 2.35 and 2.5 Å, and to H within 2.45, 2.2 and 2.25, and H to O within 1.3.", "film's_making": "The film is modelled by 8 cubic, periodic and stoichiometric cells of 180 atoms, with no surface and no hydrogen of their own. A learned potential cooled each from a melt, at 10 K/ps from 1,900 to 700 K, at no pressure. r²SCAN relaxed the cells to zero pressure, though a cube keeps a shear stress of about 1 GPa, and aged them: it put a vacancy (neutral, and +2) or a proton at each O, or a hydride beside each metal atom, relaxed, undid that and relaxed again, and kept any form that was over 0.04 eV lower with no O–O or metal–metal bond. A wider search can still find lower ones. A sputtered or ALD film isn't made so, and its structure may differ.", "known_errors": "An initial-state shift can have the wrong sign beside a defect: in our first 450 or so defects, r²SCAN's hole added 0.4 to 1.0 eV at a hydroxyl, and took 0.3 to 1.0 eV from a metal with trapped electrons, 0.2 ± 0.1 from a hydride's metal and 0.1 ± 0.2 from an O beside a vacancy. Beside a charged defect that was alone, with no free carriers, the shifts would be roughly 0.2 eV higher for each positive charge and lower for each negative one, which can be 100% of them, and that isn't added. The few drawn atoms leave the zero of the shifts with a hole unsure by about 0.04 eV, or 8% of a shift of 0.5 eV. In five defects' cells, a cutoff of 600 eV or four k-points moved r²SCAN's shifts by at most 0.01 eV, or 2% of their mean size. Between gases, such shifts were within about 5% of those of PySCF with all electrons, though each metal had only two or three gases. No larger cell was tried, and no second code has repeated a film.", "lab_check": "Against hydroxyls' measured O 1s shifts in eight crystalline hydroxides and oxyhydroxides, r²SCAN's were 14% (0.16 eV) off on average, mostly too small, which passes our bar of 25%. LAK's and HSE06's were 12% off. In amorphous InGaZnO₄, ZnGa₂O₄ and ZnAl₂O₄, seven separations of O 1s from a metal's line, less the same in that metal's own oxide, were 92% (0.23 eV) off in r²SCAN, which misses that bar, though the sources themselves scatter by 0.1 to 0.3 eV. The shifts of metal–metal bonds in GaSe and InSe had the right sign and were 33% too small, but are too few for a test. No shift at a vacancy or a hydride was checked.", "series": "XPS shifts: added H atoms in amorphous In–Ga oxide (In:Ga = 1:5)", "cell": {"name": "cell 2, site 177", "atoms_with_no_defect": "In12 Ga60 O108", "side_Å": 12.98, "film's_density_g/cm³": 5.5}, "charge": "+1", "hydrogen_is": "a hydroxyl", "atoms_within_4_Å_of_the_defect_or_described_below,_by_their_numbers_in_this_cell,_xyz_in_Å": "H 180: 0.00 0.00 0.00; O 136: 0.47 -0.42 0.76; O 96: -1.47 0.14 -1.00; Ga 13: 0.53 -2.21 0.27; O 114: -0.42 2.09 1.05; Ga 65: 0.66 0.98 2.12; Ga 51: -1.63 1.88 -0.35; O 104: 1.48 0.77 -2.14; Ga 71: -2.27 -1.61 -0.48; O 108: 1.28 -2.49 -1.34; O 85: -1.14 -2.93 0.36; O 164: -2.92 -1.03 1.23; Ga 35: -1.88 -0.16 -2.82; O 177: 2.50 1.07 2.15; O 163: -1.68 -1.94 -2.34; O 127: -1.23 2.59 -2.00; O 139: 1.59 -2.91 1.62; In 10: 2.49 -1.19 -2.52; O 116: 0.35 -0.17 3.73; O 168: -3.32 1.80 0.47; Ga 48: 0.46 1.69 -3.39; Ga 59: 3.05 1.64 -1.77", "about_this_form": ["The film doesn't go back once this defect is undone, so its changes include a lasting rearrangement."], "atoms": [{"line": "O 1s of atom 136", "is": "a hydroxyl's O", "neighbours_(and_how_many_O_each_metal_has)": "Ga at 1.86 Å (4 O), Ga at 1.96 Å (5 O); H at 0.982 Å", "from_the_defect_Å": 0.98, "in_the_perfect_film": "Ga at 1.85 Å (4 O), Ga at 1.92 Å (5 O), Ga at 1.94 Å (4 O)", "moved_from_there_Å": 1.03, "initial-state_shift_in_r²SCAN_eV": 0.64, "of_which_the_change_from_the_perfect_film_eV": 0.43, "shift_with_the_hole_eV": {"r²SCAN": 1.36, "LAK": 1.47, "HSE06": 1.37}}, {"line": "Ga 2p of atom 65", "is": "the most changed metal within 4 Å", "neighbours": "O at 1.84, 1.89, 1.96, 2.00 and 2.03 Å; nearest metal Ga at 3.07 Å", "from_the_defect_Å": 2.43, "in_the_perfect_film": "O at 1.84, 1.90, 1.92, 2.02 and 2.05 Å; nearest metal Ga at 3.07 Å", "moved_from_there_Å": 0.13, "initial-state_shift_in_r²SCAN_eV": 0.13, "of_which_the_change_from_the_perfect_film_eV": 0.11, "shift_with_the_hole_eV": {"r²SCAN": 0.21, "LAK": 0.19, "HSE06": 0.23}}], "other_atoms_within_4_Å": {"columns": "the atom (and its neighbours), its distance from the defect in Å, its initial-state shift in r²SCAN, and the change in that from the perfect film, in eV", "rows": ["O 96 (Ga3) 1.78 -0.23 0.07", "Ga 13 (4 O) 2.29 -0.01 -0.10", "O 114 (Ga3) 2.38 -0.19 0.07", "Ga 51 (4 O) 2.51 -0.33 -0.01", "O 104 (InGa2) 2.71 -0.04 0.06", "Ga 71 (6 O) 2.82 -0.39 0.02", "O 108 (In2Ga) 3.10 -0.11 -0.05", "O 85 (Ga3) 3.16 -0.19 0.13", "O 164 (Ga3) 3.33 -0.31 0.19", "Ga 35 (4 O) 3.39 -0.25 0.01", "O 177 (InGa2) 3.47 -0.35 0.01", "O 163 (Ga3, was InGa3) 3.47 -0.49 -0.15", "O 127 (Ga2, was Ga3) 3.50 -0.39 -0.17", "O 139 (Ga3) 3.69 0.85 0.18", "In 10 (6 O) 3.74 -0.27 0.04", "O 116 (Ga3) 3.75 0.83 0.41", "O 168 (Ga3) 3.80 0.03 0.06", "Ga 48 (4 O, was 5 O) 3.82 -0.32 0.05", "Ga 59 (4 O) 3.89 -0.28 -0.04"]}, "initial-state_shifts_in_r²SCAN_of_the_cell's_107_O_other_than_a_hydroxyl's": {"mean_change_from_the_perfect_film_of_the_12_within_4_Å_eV": 0.07, "greatest_eV": {"here": 1.18, "at_the_same_sites_in_the_perfect_film": 1.13}, "number_over_+0.8_eV": {"here": 5, "at_the_same_sites_in_the_perfect_film": 2}}, "rough_addition_to_the_shifts_beside_the_defect_if_it_were_alone,_with_no_background_or_free_carriers,_as_a_point_charge_in_the_film's_calculated_static_permittivity_eV": 0.22, "mean_seconds_for_one_hole_on_16_vCPUs,_with_the_last_two_starting_from_r²SCAN's_orbitals": {"the start in PBEsol": 211, "r²SCAN": 364, "LAK": 398, "HSE06": 2610}, "run_times": ["r²SCAN ground state, with core levels and field gradients, in VASP, 2 runs (180 to 181 atoms): 491 to 622 s each on 16 vCPUs (AMD EPYC, Intel Xeon).", "single points with a core hole in r²SCAN, then LAK, then HSE06, in VASP, 2 runs (181 atoms): 3,341 to 3,827 s each on 16 vCPUs (Intel Xeon).", "LAK ground state, with core levels and field gradients, in VASP (181 atoms): 676 s on 16 vCPUs (AMD EPYC).", "HSE06 ground state, with core levels and field gradients, in VASP (181 atoms): 3,993 s on 16 vCPUs (AMD EPYC)."]}